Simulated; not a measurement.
{"formula": "NbAl3", "space_group": "I4/mmm", "property": "relaxed structure and ground state", "method": {"name": "BLYP", "program": "dft", "in_general": "The crystal is relaxed with density functional theory in a plane-wave PAW code, using BLYP, a GGA functional, with spin. DFT starts from a learned potential's guess (PET-MAD or PET-OMat) where that lies near the starting structure, and from the starting structure too where the guess goes far. A few collinear magnetic orders are tried wherever a moment survives, and the relaxation keeps the starting symmetry unless such an order lowers it. All this is at 0 K, for perfectly ordered crystals, without zero-point energy, spin–orbit coupling, a Hubbard U or long-range dispersion forces."}, "values": {"volume_Å3_per_atom": 16.53, "density_g_per_cm3": 4.37, "formation_energy_eV_per_atom": -0.414, "band_gap_eV": 0.0, "magnetic_order": "none"}, "structure": {"cell": {"a": 3.887, "c": 8.751}, "sites": [["Nb", "2a", 0, 0, 0], ["Al", "2b", 0, 0, 0.5], ["Al", "4d", 0, 0.5, 0.25]], "relaxed_in": "BLYP", "starting_structure": "a calculated one from the Materials Project", "before_relaxation": {"space_group": "I4/mmm", "cell": {"a": 3.834, "c": 8.585}, "sites": [["Nb", "2a", 0, 0, 0], ["Al", "2b", 0, 0, 0.5], ["Al", "4d", 0, 0.5, 0.25]]}}, "notes_on_the_results": {"notes": ["Relaxed NbAl₃: space group I4/mmm, 4 atoms in the primitive cell, 16.53 Å³ per atom, 4.37 g/cm³", "Neighbours: Nb has 12 Al (4 at 2.75 and 8 at 2.93 Å) [cuboctahedron]. Al1 has 4 Nb at 2.75 Å and 8 Al at 2.93 Å [cuboctahedron]. Al2 has 8 Al (4 at 2.75 and 4 at 2.93 Å) and 4 Nb at 2.93 Å [cuboctahedron]. The shortest Nb–Nb distance is 3.89 Å.", "Formation energy: −0.414 eV per atom, from bcc Nb (space group Im-3m) and fcc Al (space group Fm-3m).", "Magnetism: no moments survive from a start with parallel spins.", "Band gap (BLYP): none, as the valence and conduction bands overlap, by at least 0.26 eV. The density of states at the Fermi level, averaged over about 0.1 eV, is 0.15 per eV per atom."]}, "run_times": {"this_calculation": ["BLYP single point, 3 runs (4 atoms): from 3 s (147 k-points, spin-polarised) to 3 s (512 k-points, light settings) on 4 vCPUs (AMD EPYC), summing to 9 s.", "BLYP relaxation, 2 runs (4 atoms): 11 s (600 k-points, 6 steps) and 13 s (3,200 k-points, 5 steps) on 4 vCPUs (AMD EPYC).", "BLYP single point with band energies, 4 runs (4 atoms, 600 k-points): from 4 s (bands at 17 k-points) to 9 s (bands at 969 k-points) on 4 vCPUs (AMD EPYC), summing to 23 s.", "Together these used 3.7 vCPU-minutes."]}}